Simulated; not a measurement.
{"formula": "PrMn2Ge2", "space_group": "I4/mmm", "property": "electric field gradients and quadrupole couplings", "method": {"name": "r²SCAN", "program": "our DFT code", "known_error": "In our tests on 74 crystals, none a known magnet or with a U, 83 quadrupole couplings lay typically 10% from the measured ones, but small ones can be far off, and in four salts with nearly degenerate d orbitals Fe's Mössbauer splittings were mostly 1.6 to 3 times too large."}, "notes": ["The gradients are for atoms at rest. Vzz is the tensor's principal value of largest size. A coupling is the size of eQVzz/h, for the isotope's tabulated quadrupole moment Q (Stone, IAEA, INDC(NDS)-0833, 2021).", "In our tests on five metals of lanthanides with 4f in the core, each relaxed in both codes, our DFT code's and VASP's gradients at atoms other than the lanthanide and Pt differed by up to a quarter, and small ones and their asymmetries by more.", "Any hyperfine field from the 4f moments of Pr is left out.", "The remaining notes are on the crystal's structure and ground state.", "Pr is calculated as trivalent, with its 4f electrons held in the core, so their moment and levels are left out. Its PAW file is pslibrary's, regenerated with an added f projector that was set by agreement with VASP.", "r²SCAN can give a metal moments that are too large, or that the real one lacks, and can choose the wrong order.", "r²SCAN's large moments on Mn made several metals' volumes over 5% too large in our tests."], "caution": "Some of these results are doubtful; see the notes after them.", "values": {"sites": {"Pr": {"Vzz_1e21_V_per_m2": null}, "Mn": {"Vzz_1e21_V_per_m2": -0.13, "asymmetry": 0.96, "Vzz_axis": "along c", "isotope": "55Mn", "quadrupole_coupling_size_MHz": 1.03, "highest_NQR_line_MHz": 0.273}, "Ge": {"Vzz_1e21_V_per_m2": 10.8, "asymmetry": 0.0, "isotope": "73Ge", "quadrupole_coupling_size_MHz": 51.1, "highest_NQR_line_MHz": 8.52}}}, "structure": {"cell": {"a": 4.193, "c": 10.96}, "sites": [["Pr", "2a", 0, 0, 0], ["Mn", "4d", 0, 0.5, 0.25], ["Ge", "4e", 0, 0, 0.3812]], "relaxed_in": "r²SCAN", "starting_structure": "a calculated one from the Materials Project"}, "ground_state": {"method": "r²SCAN", "program": "our DFT code", "energy_above_hull_meV_per_atom": 0, "magnetic_order_without_4f_moments": "antiferromagnetic"}, "notes_on_the_results": {"notes": ["In 10²¹ V/m², Vzz comes out as −0.57 (asymmetry 0.00) at Pr. That isn't given as a value, since the 4f electrons are frozen as a round shell, which leaves out their own gradient.", "By Löwdin's projections, Mn's d orbitals hold 5.59 electrons, and dxy + dx²−y² − (dxz + dyz)/2 − dz² is −0.05, with z along the axis of Vzz. These counts move charge from anions to cations, so they compare only between sites with like neighbours, and to about 0.03 electron. A positive imbalance makes Vzz more positive, but uneven p orbitals, which aren't counted, often outweigh it.", "At Ge, a coarser mesh of k-points may change the gradient by up to a quarter, or by 0.04 × 10²¹ V/m² where it is small.", "The gradients are those of the magnetic state, whose order, uneven filling of the orbitals or slight distortion can give a site a gradient or an asymmetry that the structure's symmetry forbids. Where it makes a site's atoms differ, the largest is given. Vzz runs from −0.57 to −0.03 at Pr and from +10.0 to +10.8 at Ge. An NQR line leaves out the hyperfine field of that order, which would split it.", "Where the asymmetry is near 1, Vzz's sign and axis say little.", "The remaining notes are on the crystal's structure and ground state.", "In its magnetic order, a distortion shifts atoms by up to 0.03 Å, which is averaged out in the structure that is given."]}, "run_times": {"this_property": ["Our DFT code, r²SCAN single point with electric field gradients, 2 runs (20 atoms, spin-polarised): 29 s (288 k-points) and 40 s (484 k-points) on 16 vCPUs (AMD EPYC).", "Our DFT code, r²SCAN single point (20 atoms, 288 k-points, spin-polarised): 44 s on 16 vCPUs (AMD EPYC).", "Together these used 30 vCPU-minutes."]}}